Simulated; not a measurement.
{"formula": "Ba3SiO", "space_group": "Pnma", "property": "large polarons", "method": {"name": "r²SCAN+rVV10, by Fröhlich's model and Feynman's solution of it, from the band masses, the Born charges and the vibrations at Γ, with the response to a field in r²SCAN", "program": "dft", "known_error": "In our tests on six simple semiconductors and halides, the electrons' coupling lay within 20% of the value that follows from measurements in five (listed by Devreese, arXiv:cond-mat/0004497) and was half of it in CuCl (whose measured phonon we took from memory), and holes, edges of d or f bands and compounds of Pb, Bi or Po weren't tested."}, "notes": ["Masses are in electron masses, at the polar phonons' energy from each band edge, and α is the Fröhlich coupling. The model leaves out short-range forces, which can trap a carrier whatever its α.", "Here k is in the reciprocal vectors of the cell that is given."], "caution": "Some of these results are doubtful; see the notes after them.", "values": {"electron_frohlich_coupling": 0.639, "electron_polaron_binding_meV": 18, "electron_polaron_mass_m_e": 0.47, "hole_frohlich_coupling": null, "hole_polaron_binding_meV": null, "hole_polaron_mass_m_e": null, "mean_longitudinal_polar_phonon_meV": 28}, "structure": {"cell": {"a": 7.574, "b": 10.689, "c": 7.505}, "sites": [["Ba", "4c", 0.0147, 0.25, 0.0726], ["Ba", "8d", 0.2161, 0.0378, 0.7153], ["Si", "4c", 0.4698, 0.25, 0.9904], ["O", "4a", 0, 0, 0]], "relaxed_in": "r²SCAN+rVV10", "starting_structure": "a calculated one from the Materials Project"}, "ground_state": {"method": "r²SCAN+rVV10", "program": "dft", "energy_above_hull_meV_per_atom": 0, "magnetic_order": "none"}, "notes_on_the_results": {"notes": ["ε∞ is 13.79 and ε₀ is 34.5, and 1/ε∞ − 1/ε₀, as a mean over directions, is 0.0435. The longitudinal polar modes that screen most lie between 20 and 31 meV.", "Electrons, at Γ: the conductivity mass is 0.41, and α uses ⟨√m⟩² = 0.43. Summed over the polar modes, α is 0.64, and with a mean phonon of 28 meV the length √(ħ/2mω) is 17.9 Å. The polaron is bound by 17.8 meV, and its mass is 0.47. With the band's anisotropy, the coupling adds to the polaron's mass, to first order, as α = 0.73 would in a round band. By direction and band, the masses run from about 0.22 to 0.89 or more, so one mass stands for them only roughly.", "Holes, at a point near k = (0, 0.1, 0): the conductivity mass is 0.65, and α uses ⟨√m⟩² = 1.3. Summed over the polar modes, α is 1.12, and with a mean phonon of 28 meV the length √(ħ/2mω) is 10.3 Å. The polaron is bound by 31.5 meV, and its mass is 0.85. With the band's anisotropy, the coupling adds to the polaron's mass, to first order, as α = 1.43 would in a round band. By direction and band, the masses run from about 0.21 to 3.7 or more, so one mass stands for them only roughly. The conductivity mass and the polaron's mass are unsure, since they depend on how the band is interpolated and averaged between the calculated directions. None of these numbers for the holes counts as a value, since in r²SCAN+rVV10 another valley, or a flat stretch of the band, lies within 0.05 eV of their edge, and the model leaves that out.", "Each band within 0.12 eV of an edge is calculated out to 0.4 Å⁻¹ from it, and interpolated smoothly between the calculated directions. The conductivity mass is from the carriers' mean squared speed in those bands, by Boltzmann's weights. Their kT is set to two fifths of the phonons' energy, so that a parabolic band's current would be carried at that energy.", "For the coupling and the range of masses, a band is taken as a parabola in each direction, which understates α and the polaron's mass where it flattens further out. Where it doesn't reach the phonons' energy, the parabola is fitted where it comes nearest to that, and is rough. In the coupling, a split-off band counts by its Boltzmann factor at 300 K, or is left out if it's over 0.04 eV away and flat in some direction. A polaron's mass is the conductivity mass times the factor that Feynman's whole solution gives for the ellipsoid that best fits its band.", "With so narrow a calculated gap, ε∞ and a light band's mass can be far off, and the polarons' values with them.", "The remaining notes are on the crystal's structure and ground state.", "In r²SCAN+rVV10, a gap as narrow as this crystal's is often half the real one, or less."]}, "run_times": {"this_property": ["r²SCAN+rVV10 finite-difference Γ-point phonons with their ground state (20 atoms, 72 k-points): 6.0 min on 16 vCPUs (AMD EPYC).", "r²SCAN DFPT permittivity and Born charges with their ground state (20 atoms, 72 k-points, 486-point k-mesh for the density and further k-points of its own for the field's response): 3.0 min on 16 vCPUs (AMD EPYC).", "r²SCAN+rVV10 single point with band energies, 2 runs (20 atoms, 36 k-points): 18 s (bands at 56 k-points) and 31 s (bands at 98 k-points) on 16 vCPUs (AMD EPYC).", "Together these used 2.6 vCPU-hours."]}}